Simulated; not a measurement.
{"formula": "Ca2NiRh3Ge4", "space_group": "P-4m2", "property": "magnetic ground state among collinear orders", "method": {"name": "r²SCAN", "program": "dft", "known_error": "On metals of V to Ni other than oxides and halides in our tests, it told rightly whether a magnet has a net moment or is an antiferromagnet in 82 of 96, made strong magnets' net moments 14% too large on average, and gave moments to 13 of 22 that have no magnetic order. Its competing phases and elements may have used any of our builds. Put on one zero, their energies agreed within 0.13 meV per atom in nine of ten, but about one magnetic run in fifty ended in another state."}, "notes": ["The moments are spins alone, and a site's is that within a sphere whose radius is about 0.4 of its atom's shortest bond.", "A label such as Rh1 counts that element's sites, in the structure's order.", "Plain r²SCAN's moments in the antiferromagnetic metals that we tested were about right where the measured ones are large, but 1 to 2 μB too high where those are about 2 μB or less. Plain r²SCAN also gives moments, small or large, to many metals that have no magnetic order."], "caution": "Some of these results are doubtful; see the notes after them.", "structure": {"cell": {"a": 4.162, "c": 10.122}, "sites": [["Ca", "2g", 0, 0.5, 0.2487], ["Ni", "1a", 0, 0, 0], ["Rh", "1b", 0.5, 0.5, 0], ["Rh", "2g", 0, 0.5, 0.6314], ["Ge", "1c", 0.5, 0.5, 0.5], ["Ge", "1d", 0, 0, 0.5], ["Ge", "2g", 0, 0.5, 0.8754]], "relaxed_in": "r²SCAN", "starting_structure": "a calculated one from the Alexandria database"}, "values": {"magnetic_order": "antiferromagnetic", "kind_of_order_is_decided_in_this_method": false, "net_moment_μB_per_formula_unit": 0.0, "site_moments_μB": {"Ni": [0.27, -0.27], "Rh1": [0.13, -0.13]}, "list_of_orders": [{"order": "parallel spins", "energy_meV_per_magnetic_atom": 0}, {"order": "the ground state's order (spins opposed in none of the Ni–Ni pairs at 4.15 Å and all at 10.19 Å)", "energy_meV_per_magnetic_atom": 1.3}, {"order": "spins opposed in all of the Ni–Ni pairs at 4.15 Å and none at 10.19 Å", "energy_meV_per_magnetic_atom": 4.8}, {"order": "no moments", "energy_meV_per_magnetic_atom": 17.8}]}, "ground_state": {"method": "r²SCAN", "program": "dft", "energy_above_hull_meV_per_atom": 106}, "notes_on_the_results": {"notes": ["By their coarse meshes of k-points, the list's energies can be several meV off.", "The magnetic order is undecided, since the lowest states are too close to rank with confidence. One of them has a net moment of 0.4 μB per formula unit, and the values are for another. Spins are parallel out to 9.31 Å, and opposed in all of the Ni–Ni pairs at 10.12 Å and in all at 10.94 Å. The spins form alternating (001) layers, 10.1 Å apart. DFT often gives a metal weak moments that the real one lacks, so this one's may not be real.", "This is the lowest state found from seven collinear starts. The list's distances and energies, per Ni, are from rougher runs with fewer k-points, on the structure relaxed from parallel spins. With the two compared states relaxed and with the full k-points, this state lies 1.3 meV per Ni below parallel spins."]}}